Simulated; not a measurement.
{"formula": "MnNp2N3", "space_group": "Immm", "property": "magnetic ground state among collinear orders", "method": {"name": "r²SCAN", "program": "dft", "known_error": "On compounds of Ce, Yb and the actinides in our tests, it told rightly whether a magnet has a net moment or is an antiferromagnet in 29 of 41, and gave moments to 30 of 43 that have no magnetic order."}, "notes": ["The moments are spins alone, and a site's is that within a sphere whose radius is about 0.4 of its atom's shortest bond.", "A label such as N1 counts that element's sites, in the structure's order.", "The values with spin–orbit coupling rest on a further run, with no atom moved and the spins started along c. All the others leave it out. A small change in an actinide's spin doesn't show that the coupling matters little.", "The polarisation is averaged over about 0.1 eV.", "Moments that are too large can reverse the polarisation's sign, as they do in iron.", "A partly filled 5f shell has several states in r²SCAN, and a calculation can end in one that is up to 0.1 eV per atom above the lowest, with another gap and another ranking of the magnetic orders. In our tests, r²SCAN's volumes for metals with moments on uranium, plutonium or americium ran from 6% too small to 15% too large.", "The moments on neptunium are the spins alone, without the orbital moment, which opposes the spin and is usually as large or larger. The real moments on neptunium, and their order, may be quite different, and in many such metals they vanish.", "The fillings of the 5f orbitals in these states weren't compared, so some of the difference between them may not be a coupling of the spins.", "In our tests r²SCAN made most magnetic metals' net moments too large, a few by over half. A weak moment can be several times too large, and even a large one may not be real.", "DFT can miss strong correlation in the 5f bands of neptunium, so the real states at the Fermi level may be quite different."], "caution": "Some of these results are doubtful; see the notes after them.", "structure": {"cell": {"a": 3.373, "b": 3.786, "c": 12.294}, "sites": [["Mn", "2a", 0, 0, 0], ["Np", "4i", 0, 0, 0.3535], ["N", "2d", 0.5, 0, 0.5], ["N", "4i", 0, 0, 0.1655]], "relaxed_in": "r²SCAN", "starting_structure": "a calculated one, made by putting other elements into a structure from the Materials Project or the Crystallography Open Database and relaxing it with the learned potential PET-OMat"}, "values": {"magnetic_order": "ferrimagnetic", "kind_of_order_is_decided_in_this_method": true, "net_moment_μB_per_formula_unit": 3.92, "magnetisation_T": 0.58, "site_moments_μB": {"Mn": -2.49, "Np": 2.86, "N1": -0.12, "N2": -0.14}, "spin_polarisation_at_fermi_level_percent": 75, "with_spin_orbit": {"sizes_of_spin_moments_μB": {"Mn": 2.47, "Np": 2.67}, "net_spin_moment_μB_per_formula_unit": 3.54}, "without_it_on_the_same_k_points": {"sizes_of_spin_moments_μB": {"Mn": 2.49, "Np": 2.86}, "net_spin_moment_μB_per_formula_unit": 3.9}, "list_of_orders": [{"order": "the ground state's order (spins opposed in all of the Mn–Np pairs at 3.13 Å, none of the Np–Np pairs at 3.62 Å, none of the Mn–Mn pairs at 3.84 Å, all of the Mn–Np pairs at 4.36 Å and none of the Np–Np pairs at 4.95 Å)", "energy_meV_per_magnetic_atom": -106}, {"order": "spins opposed in half of the Mn–Np pairs at 3.13 Å, 3/5 of the Np–Np pairs at 3.62 Å, all of the Mn–Mn pairs at 3.84 Å, all of the Mn–Np pairs at 4.36 Å and all of the Np–Np pairs at 4.95 Å", "energy_meV_per_magnetic_atom": -41}, {"order": "spins opposed in half of the Mn–Np pairs at 3.13 Å, 3/5 of the Np–Np pairs at 3.62 Å, all of the Mn–Mn pairs at 3.84 Å, none of the Mn–Np pairs at 4.36 Å and all of the Np–Np pairs at 4.95 Å", "energy_meV_per_magnetic_atom": -37}, {"order": "parallel spins", "energy_meV_per_magnetic_atom": 0}]}, "ground_state": {"method": "r²SCAN", "program": "dft", "energy_above_hull_meV_per_atom": 0}, "notes_on_the_results": {"notes": ["By their coarse meshes of k-points, the list's energies can be several meV off.", "Spins are opposed in all of the Mn–Np pairs at 3.11 Å and in none of the Mn–Mn pairs at 3.37 Å. The pairs that N bridges at over 140° are Mn–N–Mn at 3.79 Å (180°), all parallel; Mn–N–Np at 4.35 Å (180°), all opposed; and Np–N–Np at 4.94 Å (180°) and 5.07 Å (169°), all parallel.", "This is the lowest state found from 12 collinear starts. The list's distances and energies, per Mn or Np atom, are from rougher runs with fewer k-points, on the structure relaxed from parallel spins. With the two compared states relaxed and with the full k-points, this state lies 115 meV per Mn or Np atom below parallel spins. The list leaves out further states, from −31 up.", "Spin–orbit coupling takes the ground state's density of states at the Fermi level from 0.30 to 0.39 per eV per atom."]}}